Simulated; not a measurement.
{"formula": "CaMnPH", "space_group": "P4/nmm", "property": "effective masses", "method": {"name": "r²SCAN without spin–orbit coupling or phonons, as the bare bands' conductivity masses, averaged over each edge's carriers at 300 K", "program": "The DFT code and BoltzTraP2 26.3.1", "known_error": "We have no test on magnets, whose masses depend strongly on the functional."}, "notes": ["A carrier's mass is the harmonic mean over directions.", "The distance to the next band is the least at one k-point, among the states within 0.1 eV of the edge.", "The moments are held in their order, which a real crystal may have lost at 300 K. Another order, even of nearly the same energy, can halve or double a heavy mass.", "The remaining notes are on the crystal's structure and ground state.", "r²SCAN can choose the wrong magnetic order, or give one to a crystal that really has none."], "caution": "Some of these results are doubtful; see the notes after them.", "values": {"electron_mass_mₑ": 1.5, "electron_masses_by_direction_mₑ": {"in the ab plane": 1.5, "along c": 1.6}, "electron_density_of_states_mass_mₑ": 2.2, "effective_density_of_conduction_states_at_300_K_per_cm3": 8.4e+19, "conduction_bottom_at": "M", "distance_to_the_next_conduction_band_of_its_spin_eV": 0.0, "hole_mass_mₑ": 1.1, "hole_masses_by_direction_mₑ": {"in the ab plane": 1.1, "along c": 1.1}, "hole_density_of_states_mass_mₑ": 1.7, "effective_density_of_valence_states_at_300_K_per_cm3": 5.6e+19, "valence_top_at": "Z", "distance_to_the_next_valence_band_of_its_spin_eV": 0.0}, "structure": {"origin_choice": 2, "cell": {"a": 3.91, "c": 8.259}, "sites": [["Ca", "2c", 0.25, 0.25, 0.3529], ["Mn", "2a", 0.75, 0.25, 0], ["P", "2c", 0.25, 0.25, 0.8276], ["H", "2b", 0.75, 0.25, 0.5]], "relaxed_in": "r²SCAN", "starting_structure": "a calculated one, made by putting other elements into a structure from the Materials Project or the Crystallography Open Database and relaxing it with the learned potential PET-OMat"}, "ground_state": {"method": "r²SCAN", "program": "dft", "energy_above_hull_meV_per_atom": 0, "magnetic_order": "antiferromagnetic"}, "notes_on_the_results": {"notes": ["Two bands of one spin meet at the conduction bottom, to within 5 meV.", "The gap of these bands, 0.56 eV, is well under HSE06's, 1.32, but HSE06 can overstate the gaps of such compounds, so either may be the nearer.", "The real crystal may be a metal, without these band edges.", "The remaining notes are on the crystal's structure and ground state.", "Without a U, the gap in r²SCAN of a compound with moments on an open d shell can be several times too narrow."]}, "run_times": {"this_property": ["r²SCAN single point with band energies, 2 runs (8 atoms, 294 k-points, spin-polarised): 17 s (bands at 1 k-point) and 34 s (bands at 56 k-points) on 4 vCPUs (Intel Xeon).", "r²SCAN single point with band energies, 5 runs (8 atoms, 294 k-points, spin-polarised): from 16 s (bands at 213 k-points) to 25 s (bands at 193 k-points) on 16 vCPUs (Intel Xeon), summing to 97 s.", "BoltzTraP2, band interpolation and Boltzmann transport (8 atoms, 10 bands, 627 irreducible k-points): 28 s on 4 vCPUs (AMD EPYC).", "Together these used 31 vCPU-minutes."]}}